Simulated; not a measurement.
{"formula": "NaMgNiAtO6", "space_group": "P312", "property": "electric field gradients and quadrupole couplings", "method": {"name": "r²SCAN+U (U = 2.4 eV on Ni)", "program": "our DFT code", "known_error": "In our tests on 74 crystals, none a known magnet or with a U, 83 quadrupole couplings lay typically 10% from the measured ones, but small ones can be far off, and in four salts with nearly degenerate d orbitals Fe's Mössbauer splittings were mostly 1.6 to 3 times too large."}, "notes": ["The gradients are for atoms at rest. Vzz is the tensor's principal value of largest size. A coupling is the size of eQVzz/h, for the isotope's tabulated quadrupole moment Q (Stone, IAEA, INDC(NDS)-0833, 2021).", "Spin–orbit coupling is left out, which can move the gradients at and beside At. In our tests it moved some heavy elements' by next to nothing, and Bi's in Bi₂Se₃ by over half.", "The gradient at Ni is less sure than the known error says. In our repeats of gradients over 0.3 × 10²¹ V/m² that passed our other checks, our DFT code's and VASP's sizes differed by over a quarter at 17 of 48 sites of Ni and 12 of 44 of Ir, against 4% of all others.", "We haven't compared a gradient at At with measurement, so the known error doesn't cover it.", "The gradients are those of the magnetic state, whose order, uneven filling of the orbitals or slight distortion can give a site a gradient or an asymmetry that the structure's symmetry forbids. Where it makes a site's atoms differ, the largest is given. An NQR line leaves out the hyperfine field of that order, which would split it.", "The remaining notes are on the crystal's structure and ground state.", "Nearly all the compounds of At from which the hull is built are copies of like elements' compounds, so a missing competing phase is likelier than usual.", "Spin–orbit coupling, left out unless a result names it, is strong in At. In our r²SCAN tests it raised four astatides' formation energies by 0.2 eV per At atom, lowered KAtF₄'s by as much, and narrowed the astatides' gaps by up to 0.9 eV.", "In our tests on oxides of divalent Mn or Ni, the gap in r²SCAN with a U was mostly too narrow, by up to 1.8 eV.", "r²SCAN+U can choose the wrong magnetic order, or give one to a crystal that really has none."], "values": {"sites": {"Na": {"Vzz_1e21_V_per_m2": -0.079, "asymmetry": 0.01, "Vzz_axis": "along c", "isotope": "23Na", "quadrupole_coupling_size_MHz": 0.2, "highest_NQR_line_MHz": 0.1}, "Mg": {"Vzz_1e21_V_per_m2": 1.12, "asymmetry": 0.0, "isotope": "25Mg", "quadrupole_coupling_size_MHz": 5.4, "highest_NQR_line_MHz": 1.62}, "Ni": {"Vzz_1e21_V_per_m2": -0.152, "asymmetry": 0.13, "isotope": "61Ni", "quadrupole_coupling_size_MHz": 0.597, "highest_NQR_line_MHz": 0.299}, "At": {"Vzz_1e21_V_per_m2": 7.45, "asymmetry": 0.0}, "O": {"Vzz_1e21_V_per_m2": 13.5, "asymmetry": 0.36, "isotope": "17O", "quadrupole_coupling_size_MHz": 8.37, "highest_NQR_line_MHz": 2.45}}}, "structure": {"cell": {"a": 5.286, "c": 5.807}, "sites": [["Na", "1a", 0, 0, 0], ["Mg", "1b", 0, 0, 0.5], ["Ni", "1d", "1/3", "2/3", 0.5], ["At", "1f", "2/3", "1/3", 0.5], ["O", "6l", 0.3429, 0.0115, 0.6828]], "relaxed_in": "r²SCAN+U (U = 2.4 eV on Ni)", "starting_structure": "a guess, made by putting other elements into another crystal's structure, with its cell estimated from like compounds, by learned potentials and a fit to DFT's volumes"}, "ground_state": {"method": "r²SCAN+U", "program": "our DFT code", "energy_above_hull_meV_per_atom": 108, "magnetic_order": "antiferromagnetic"}, "run_times": {"this_property": ["Our DFT code, r²SCAN+U single point with electric field gradients (20 atoms, 192 k-points, spin-polarised): 58 s on 16 vCPUs (Intel Xeon)."]}}